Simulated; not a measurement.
{"formula": "Ag3MnCl8", "space_group": "C2/m", "property": "orbital make-up of the electronic states", "method": {"name": "r²SCAN+U+rVV10 (U = 1.7 eV on Mn), with Löwdin's projections of the states", "program": "our DFT code", "known_error": "In our tests on eleven compounds of Cr to Ni, VASP's U, which acts on other orbitals than our DFT code's, gave the d states 1 to 9 points more of the valence edge, in one made the lowest empty state another band's, and moved the d states' centre up by up to 0.4 eV and the anion's p down by up to 0.6 in the five where those were compared, while another choice of orbitals often changes a share by 10 to 60% of itself."}, "notes": ["Our DFT code projects the states on free atoms' orbitals, made orthogonal by Löwdin's method, and our own script averages over energy, so counts and shares are approximate.", "A shell's centre is the mean energy of the middle 80% of its filled states, over all its element's atoms, and its marks are the means around their 10% and 90% points. Its count includes its share of the bonds, so a formally empty shell has one too.", "Energies are from the Fermi level, and states are counted down to −12 eV, or −17 for Cl 3p. A shell may have gaps between its marks, so its centre is a mean and needn't be a level. Weight in a distant band can pull a mark far out, and the centre too.", "The U lowers the filled states of the shell that it acts on and raises the empty ones, so these figures depend on its size.", "Densities of states are of both spins, and are converged to about 5%, except beside narrow peaks and in dips. Those at the Fermi level are averaged over about 0.1 eV, so beside a steep edge they take in its tail.", "The rest of the states lies in shells that aren't named, such as most elements' outer s, or in no orbital, as between the atoms. Most metals' empty p shells aren't projected on, so their neighbours' counts and shares take in part of that weight.", "The remaining notes are on the crystal's structure and ground state.", "r²SCAN+U+rVV10 can choose the wrong magnetic order, or give one to a crystal that really has none."], "caution": "The crystal's structure or ground state is in some doubt; see the notes after the results.", "values": {"filled_shells": {"Ag 4d": {"electrons_per_atom": 9.5, "centre_eV": -3.53, "lower_mark_eV": -5.1, "upper_mark_eV": -1.5}, "Mn 3d": {"electrons_per_atom": 5.2, "centre_eV": -3.08, "lower_mark_eV": -4.5, "upper_mark_eV": -0.9}, "Cl 3p": {"electrons_per_atom": 5.5, "centre_eV": -2.8, "lower_mark_eV": -4.8, "upper_mark_eV": -0.9}}, "states_at_the_fermi_level_per_eV_per_atom": 0.39, "mean_states_per_eV_per_atom_in_ranges_from_the_fermi_level": {"−1.5 to 0 eV": 0.66, "−0.3 to 0 eV": 0.3, "0 to 0.3 eV": 0.45, "0 to 1.5 eV": 0.16}, "shares_at_the_fermi_level_percent": {"Cl 3p": 64, "Ag 4d": 31, "Mn 3d": 4, "the rest": 2}, "states_at_the_fermi_level_per_eV_per_atom_of_its_element": {"Ag 4d": 0.48, "Mn 3d": 0.18, "Cl 3p": 0.38}}, "structure": {"cell": {"a": 12.891, "b": 7.17, "c": 6.868, "beta": 117.37}, "sites": [["Ag", "2a", 0, 0, 0], ["Ag", "4f", 0.25, 0.25, 0.5], ["Mn", "2b", 0, 0.5, 0], ["Cl", "4i", 0.2613, 0, 0.2669], ["Cl", "4i", 0.2696, 0, 0.7729], ["Cl", "8j", 0.0079, 0.2459, 0.7592]], "relaxed_in": "r²SCAN+U+rVV10 (U = 1.7 eV on Mn)", "starting_structure": "a calculated one from the Alexandria database"}, "ground_state": {"method": "r²SCAN+U+rVV10", "program": "our DFT code", "energy_above_hull_meV_per_atom": 18, "magnetic_order": "antiferromagnetic"}, "notes_on_the_results": {"notes": ["Within 1.5 eV of the Fermi level the density of states, per eV and atom and averaged over about 0.1 eV, is highest (1.14) at −1.05 eV. It stays above half of that from −1.23 to −0.53 eV. Within 1.5 eV of the Fermi level it is lowest (0.000) at the upper end of that range.", "The remaining notes are on the crystal's structure and ground state.", "The electrons with a U may settle in several states, and this is the lowest that a search found in this cell.", "The crystal comes out as a metal with its U, which suits insulators: a U favours moments, and an order of charges or orbitals that would open a gap can be missed."]}, "run_times": {"this_property": ["Our DFT code, r²SCAN+U+rVV10 single point with density of states (24 atoms, 6×6×6 k-mesh, 11×11×11 k-mesh for the density of states, spin-polarised): 8.0 min on 16 vCPUs (Intel Xeon)."]}}